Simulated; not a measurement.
{"material": "amorphous SiO₂/largely crystalline HfO₂ with an oxide layer of 50% Ba and 50% W", "family": "dipole layers between amorphous silica and largely crystalline hafnia", "design": {"dopant": "Ba", "codopant": "W", "share": 50}, "added_cations_1e14_per_cm2": {"Ba": 3.63, "W": 3.63}, "method": "Learned potentials made this structure. NEP89 quenched the two films, and PET-MAD relaxed them, and then, with every mass set to 25 u, melted the middle of the stack at 5000 K, held it at 3200 K for 4.5 ps, cooled it to 1400 K in 9 ps and then to 100 K, and relaxed it. r²SCAN at 500 eV (PAW, Γ point, dipole correction) then relaxed it for up to 12 steps, towards 0.12 eV/Å. Atoms tagged 0 stayed where the potentials put them, and those tagged 2 moved as one body. The undoped stacks' and crystalline oxides' values were calculated beforehand in the DFT code, with the same PAW files. A threshold shift is the vacuum step of a blank, which is the same stack with a layer of HfO₂, less this stack's.", "check_against_measurements": "This method missed its check: for six elements, differences between mean shifts were 0.32 V off, where 0.25 was allowed and predicting no change gives 0.44. That supports a large change's direction, and not its size. The other quantities are unchecked. No measured shift was compared for Ba. No measured shift was compared for W.", "limits": "There is no silicon channel, gate metal or fixed charge, and the layer was put at the interface by hand. The potentials have no explicit long-range electrostatics. PET-MAD's energies favour large dipoles more than r²SCAN's do, so it probably exaggerates differences between layers. The slab's free faces can set its gap. The melt's height is fixed by an assumed volume for each oxide, which the added thickness mostly repeats.", "note": "This is one small glass. Its step scatters from glass to glass by 0.6 to 1.2 V, depending on the layer, so only the mean of many is a prediction. A state's shares are as the DFT code divides it among the atoms, and another division would give other shares.", "zero_of_the_shifts": "The blank only adds HfO₂ to HfO₂, which should shift nothing, yet its vacuum step lies 0.26 ± 0.05 V from that of the stack with no layer, for an unknown cause. So the zero of these shifts is unsure by about that much, and those from the blank were mostly more negative than the measured ones.", "threshold_shift_of_all_cells_V": {"mean": -0.804, "standard_error": 0.086, "cells": 128, "mean_from_the_stack_with_no_layer": -0.54}, "r2SCAN": {"vacuum_step_hafnia_less_silica_eV": -1.713, "slab_gap_eV": 2.364, "highest_filled_state_shares": {"O": 0.94, "Si": 0.04, "Hf": 0.0, "Ba": 0.01, "W": 0.0}, "lowest_empty_state_shares": {"O": 0.39, "Si": 0.02, "Hf": 0.0, "Ba": 0.0, "W": 0.58}, "threshold_shift_V": 0.088, "largest_force_left_eV_per_angstrom": 0.081, "dopants": {"Ba": {"effective_coordination_number": 5.73, "oxygen_bond_angstrom": 2.733, "share_of_its_oxygens_on_Si": 0.38, "share_of_its_oxygens_on_Hf": 0.46}, "W": {"effective_coordination_number": 4.58, "oxygen_bond_angstrom": 1.834, "share_of_its_oxygens_on_Si": 0.32, "share_of_its_oxygens_on_Hf": 0.42}}, "Si_O_Si_bridges": 41, "oxygens_on_one_Si": 14, "O_O_bonds": 0}, "structure_from_the_learned_potentials": {"cell_angstrom": [10.5, 10.5, 30.0], "elements": "O Si O O O O O O O O O O O Si Si Si O O Si Si O O O O Si Si O Si Si O Si O Si O O O O Si O Si Si O O O Si O O O O O Si O O O O O O O Si O Si O Si O O Si Si Si Si O O O O Hf O O O Hf O O O Hf O O Hf O O Hf Hf O O Hf O O O O Hf O O O O Hf Hf O Hf O Hf Hf O Hf O O O Hf O O Hf O O Hf O O O Hf Hf O Hf O O O O Hf Hf O O Hf O O O O O Hf O O O O O Ba O O W O O Ba W O Ba Ba W O O W O O O O O O", "tags": "100110001110111100110010000011100110110001111101011010011110000111001100121121222111221122211111122121222221211212221121221121112212211221112221111111111111111111111111", "positions_angstrom": [[5.163, 10.054, 10.42], [8.002, 7.991, 6.026], [7.133, 3.147, 7.397], [8.009, 6.496, 9.487], [1.463, 6.369, 10.676], [8.863, 3.274, 5.49], [6.727, 7.056, 5.64], [1.797, 2.548, 8.476], [0.535, 0.308, 9.283], [6.948, 4.801, 12.647], [1.641, 8.437, 9.007], [3.029, 1.208, 6.562], [9.618, 3.877, 15.223], [7.508, 9.274, 12.804], [0.602, 2.53, 11.986], [3.82, 4.795, 19.169], [7.755, 9.486, 5.365], [6.931, 1.698, 5.14], [5.599, 5.296, 11.994], [4.768, 7.948, 13.61], [6.109, 5.636, 7.772], [7.339, 0.576, 7.501], [0.234, 3.874, 12.787], [2.779, 5.827, 8.378], [5.842, 5.8, 6.185], [6.678, 1.872, 8.268], [9.803, 2.257, 7.945], [6.895, 0.259, 5.942], [4.698, 8.882, 9.394], [3.165, 6.196, 18.621], [0.69, 9.334, 9.934], [10.271, 7.116, 8.158], [10.006, 3.238, 6.627], [1.396, 9.563, 11.437], [10.045, 0.739, 15.528], [5.298, 10.439, 5.944], [5.7, 5.544, 10.382], [10.138, 0.141, 13.953], [10.113, 4.796, 7.072], [2.876, 5.554, 6.778], [8.895, 7.682, 8.816], [6.864, 1.723, 9.868], [5.116, 1.668, 11.868], [5.979, 9.103, 13.528], [6.118, 0.741, 10.958], [0.964, 9.671, 13.984], [8.03, 8.326, 7.611], [3.722, 7.779, 10.039], [1.516, 6.285, 6.193], [7.967, 7.888, 12.282], [2.214, 9.754, 12.86], [4.183, 9.732, 8.11], [7.286, 0.075, 11.826], [0.881, 2.665, 5.977], [4.234, 6.1, 6.055], [9.638, 8.671, 9.941], [2.38, 3.337, 14.197], [5.026, 6.651, 12.709], [2.342, 7.0, 9.542], [3.01, 3.944, 6.585], [10.464, 6.344, 6.734], [6.355, 4.455, 5.37], [4.367, 0.51, 7.148], [3.038, 0.636, 13.189], [10.478, 2.556, 10.494], [6.373, 6.382, 9.189], [2.219, 2.569, 6.896], [7.271, 3.165, 5.784], [0.419, 1.9, 9.074], [5.97, 7.942, 9.06], [9.401, 7.14, 5.727], [5.075, 1.674, 8.05], [6.875, 7.002, 16.745], [9.126, 10.106, 24.432], [5.574, 7.46, 19.064], [0.875, 4.902, 20.473], [5.625, 8.642, 23.038], [9.177, 1.209, 20.623], [2.126, 0.865, 22.852], [2.126, 3.391, 23.04], [7.376, 0.9, 24.807], [9.504, 5.042, 20.947], [4.98, 10.407, 18.922], [7.682, 10.128, 20.553], [7.375, 7.524, 23.328], [3.874, 6.15, 24.799], [7.315, 2.075, 21.21], [7.166, 3.603, 19.372], [2.126, 10.108, 24.433], [3.877, 8.958, 24.859], [9.124, 0.86, 22.849], [5.781, 0.692, 20.728], [7.511, 2.264, 16.468], [8.792, 8.428, 18.421], [2.124, 0.553, 19.077], [7.286, 7.496, 21.262], [3.381, 3.446, 16.058], [3.876, 0.9, 24.803], [2.126, 8.641, 23.041], [5.907, 2.113, 19.065], [5.626, 6.117, 22.847], [2.055, 6.466, 20.71], [3.875, 2.275, 23.332], [9.125, 3.386, 23.043], [5.626, 4.859, 24.428], [7.372, 3.71, 24.858], [3.874, 7.526, 23.33], [3.765, 1.651, 18.859], [7.374, 8.958, 24.855], [4.801, 6.852, 17.097], [1.992, 8.404, 19.805], [0.377, 3.707, 24.858], [9.117, 3.288, 19.938], [5.626, 10.109, 24.432], [9.127, 8.637, 23.04], [0.373, 6.148, 24.808], [8.927, 8.434, 20.446], [4.659, 2.546, 14.48], [9.129, 6.11, 22.847], [1.796, 10.498, 20.926], [2.12, 6.114, 22.849], [3.876, 3.709, 24.858], [3.834, 9.947, 21.105], [4.0, 8.706, 19.498], [0.375, 7.52, 23.333], [3.988, 7.36, 21.21], [5.727, 6.216, 20.733], [4.613, 4.987, 16.295], [0.376, 8.957, 24.86], [7.375, 6.151, 24.799], [7.633, 10.052, 16.572], [2.125, 4.858, 24.431], [7.374, 2.273, 23.333], [10.328, 9.915, 20.584], [7.238, 4.838, 20.921], [0.376, 2.272, 23.332], [5.625, 3.392, 23.038], [0.498, 1.767, 21.265], [9.732, 6.658, 16.633], [0.171, 7.301, 21.291], [5.628, 0.866, 22.851], [9.126, 4.857, 24.432], [0.373, 0.898, 24.804], [3.658, 8.518, 17.426], [4.702, 7.616, 15.193], [1.605, 4.4, 16.25], [3.228, 3.562, 18.347], [5.111, 10.35, 15.896], [9.026, 6.375, 19.567], [9.218, 1.017, 18.435], [0.684, 4.417, 14.646], [3.697, 4.943, 20.764], [10.466, 1.303, 12.876], [1.072, 8.772, 17.322], [8.628, 0.948, 16.755], [3.613, 1.618, 16.815], [9.71, 6.177, 11.782], [7.066, 4.549, 15.097], [8.401, 6.683, 17.732], [8.7, 9.933, 13.799], [4.064, 1.951, 20.917], [3.769, 2.482, 12.862], [0.581, 6.1, 14.253], [3.327, 8.611, 13.173], [5.46, 4.903, 18.997], [2.216, 2.515, 11.763], [4.391, 4.134, 12.269], [7.916, 4.869, 17.885]]}, "structure_after_r2SCAN": {"cell_angstrom": [10.5, 10.5, 30.0], "elements": "O Si O O O O O O O O O O O Si Si Si O O Si Si O O O O Si Si O Si Si O Si O Si O O O O Si O Si Si O O O Si O O O O O Si O O O O O O O Si O Si O Si O O Si Si Si Si O O O O Hf O O O Hf O O O Hf O O Hf O O Hf Hf O O Hf O O O O Hf O O O O Hf Hf O Hf O Hf Hf O Hf O O O Hf O O Hf O O Hf O O O Hf Hf O Hf O O O O Hf Hf O O Hf O O O O O Hf O O O O O Ba O O W O O Ba W O Ba Ba W O O W O O O O O O", "tags": "100110001110111100110010000011100110110001111101011010011110000111001100121121222111221122211111122121222221211212221121221121112212211221112221111111111111111111111111", "positions_angstrom": [[5.191, 10.041, 10.412], [8.002, 7.991, 6.026], [7.133, 3.147, 7.397], [8.01, 6.481, 9.46], [1.455, 6.384, 10.665], [8.863, 3.274, 5.49], [6.727, 7.056, 5.64], [1.797, 2.548, 8.476], [0.565, 0.28, 9.208], [6.918, 4.689, 12.542], [1.658, 8.417, 8.964], [3.029, 1.208, 6.562], [9.556, 3.766, 15.143], [7.509, 9.203, 12.699], [0.576, 2.45, 11.94], [3.719, 4.735, 19.044], [7.755, 9.486, 5.365], [6.931, 1.698, 5.14], [5.571, 5.226, 11.922], [4.776, 7.892, 13.521], [6.109, 5.636, 7.772], [7.339, 0.576, 7.501], [0.177, 3.793, 12.717], [2.779, 5.827, 8.378], [5.842, 5.8, 6.185], [6.678, 1.872, 8.268], [9.803, 2.257, 7.945], [6.895, 0.259, 5.942], [4.702, 8.88, 9.388], [3.059, 6.133, 18.495], [0.707, 9.318, 9.888], [10.271, 7.116, 8.158], [10.006, 3.238, 6.627], [1.424, 9.572, 11.376], [10.013, 0.622, 15.443], [5.298, 10.439, 5.944], [5.67, 5.52, 10.327], [10.152, 0.029, 13.876], [10.113, 4.796, 7.072], [2.876, 5.554, 6.778], [8.895, 7.682, 8.816], [6.872, 1.729, 9.865], [5.108, 1.657, 11.839], [6.006, 9.018, 13.46], [6.128, 0.739, 10.945], [1.002, 9.596, 13.925], [8.03, 8.326, 7.611], [3.721, 7.784, 10.039], [1.516, 6.285, 6.193], [7.91, 7.846, 12.062], [2.242, 9.715, 12.794], [4.183, 9.732, 8.11], [7.29, 0.088, 11.837], [0.881, 2.665, 5.977], [4.234, 6.1, 6.055], [9.652, 8.676, 9.922], [2.314, 3.279, 14.109], [5.03, 6.57, 12.67], [2.35, 6.994, 9.533], [3.01, 3.944, 6.585], [10.464, 6.344, 6.734], [6.355, 4.455, 5.37], [4.367, 0.51, 7.148], [3.049, 0.595, 13.165], [10.438, 2.483, 10.463], [6.376, 6.382, 9.177], [2.219, 2.569, 6.896], [7.271, 3.165, 5.784], [0.424, 1.869, 9.044], [5.967, 7.936, 9.047], [9.401, 7.14, 5.727], [5.075, 1.674, 8.05], [6.807, 6.921, 16.613], [9.011, 10.045, 24.286], [5.482, 7.413, 18.934], [0.755, 4.844, 20.325], [5.511, 8.581, 22.892], [9.067, 1.144, 20.473], [2.011, 0.804, 22.706], [2.012, 3.33, 22.894], [7.262, 0.838, 24.661], [9.386, 4.951, 20.815], [4.862, 10.354, 18.786], [7.566, 10.063, 20.415], [7.26, 7.463, 23.182], [3.759, 6.089, 24.653], [7.199, 2.018, 21.066], [7.049, 3.54, 19.247], [2.011, 10.046, 24.287], [3.762, 8.897, 24.713], [9.009, 0.799, 22.703], [5.672, 0.637, 20.583], [7.388, 2.116, 16.271], [8.715, 8.342, 18.28], [2.007, 0.472, 18.935], [7.174, 7.436, 21.124], [3.301, 3.401, 15.965], [3.761, 0.839, 24.657], [2.011, 8.58, 22.895], [5.783, 2.062, 18.93], [5.512, 6.056, 22.7], [1.937, 6.399, 20.563], [3.761, 2.214, 23.186], [9.011, 3.324, 22.897], [5.511, 4.798, 24.282], [7.258, 3.649, 24.712], [3.76, 7.465, 23.184], [3.64, 1.584, 18.72], [7.26, 8.897, 24.709], [4.732, 6.792, 16.969], [1.882, 8.336, 19.661], [0.262, 3.646, 24.712], [9.003, 3.219, 19.8], [5.512, 10.048, 24.286], [9.013, 8.576, 22.894], [0.258, 6.087, 24.662], [8.819, 8.371, 20.307], [4.622, 2.544, 14.415], [9.014, 6.048, 22.701], [1.686, 10.431, 20.784], [2.005, 6.053, 22.703], [3.762, 3.648, 24.712], [3.715, 9.878, 20.967], [3.889, 8.642, 19.355], [0.26, 7.459, 23.187], [3.878, 7.298, 21.068], [5.626, 6.162, 20.595], [4.539, 4.937, 16.178], [0.262, 8.896, 24.714], [7.26, 6.09, 24.653], [7.578, 9.93, 16.418], [2.011, 4.797, 24.285], [7.26, 2.212, 23.187], [10.214, 9.853, 20.423], [7.123, 4.771, 20.793], [0.261, 2.211, 23.186], [5.511, 3.331, 22.892], [0.383, 1.699, 21.121], [9.674, 6.551, 16.533], [0.066, 7.256, 21.148], [5.514, 0.805, 22.705], [9.011, 4.796, 24.286], [0.259, 0.836, 24.658], [3.56, 8.458, 17.294], [4.655, 7.583, 15.1], [1.54, 4.378, 16.155], [3.141, 3.504, 18.214], [5.036, 10.312, 15.774], [8.901, 6.3, 19.455], [9.082, 0.938, 18.304], [0.603, 4.353, 14.564], [3.583, 4.881, 20.633], [10.466, 1.213, 12.824], [0.974, 8.712, 17.202], [8.541, 0.845, 16.607], [3.495, 1.55, 16.683], [9.679, 6.08, 11.682], [6.982, 4.41, 14.991], [8.321, 6.593, 17.604], [8.751, 9.765, 13.688], [3.935, 1.888, 20.78], [3.73, 2.456, 12.8], [0.455, 6.028, 14.139], [3.353, 8.567, 13.058], [5.356, 4.853, 18.862], [2.19, 2.431, 11.69], [4.32, 4.107, 12.183], [7.834, 4.781, 17.753]]}, "run_times": ["melt and quench of 2 cells with the learned potential PET-MAD, 64 runs (168 atoms): 2,217 to 6,016 s each on 4 vCPUs (AMD EPYC, Intel Xeon).", "r²SCAN relaxation, 128 runs (168 atoms): 144 to 1,282 s each on 16 vCPUs (AMD EPYC, Intel Xeon).", "HSE06 single point, 4 runs (168 atoms): 447 to 1,241 s each on 16 vCPUs (AMD EPYC, Intel Xeon)."]}